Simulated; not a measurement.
{"formula": "LiBr", "space_group": "P6_3mc", "property": "Bader charges", "method": {"name": "r²SCAN, with Bader's analysis of the density", "program": "our DFT code", "known_error": "In our tests on over 100 crystals, our DFT code's and VASP's mean charges of an element differed by 0.01 e in the median, and by about 0.3 e at most, in perchlorates, where our DFT code's match a calculation with all the electrons."}, "notes": ["A Bader charge is not an oxidation state: in a salt it's usually smaller, and in an alloy it also counts how the atoms share the space.", "Our own script averages the atoms' charges, and gives any maximum of the density on a bond between two like atoms of a non-metal or metalloid to those atoms.", "The remaining notes are on the crystal's structure and ground state.", "The gap of a halide in r²SCAN is typically 25 to 35% too narrow, by our tests."], "values": {"mean_charges_e": {"Li": 0.9, "Br": -0.9}, "mean_basin_volumes_Å3": {"Li": 3.9, "Br": 45.8}}, "structure": {"cell": {"a": 4.157, "c": 6.688}, "sites": [["Li", "2b", "1/3", "2/3", 0], ["Br", "2b", "1/3", "2/3", 0.3794]], "relaxed_in": "r²SCAN", "starting_structure": "a calculated one from the Materials Cloud three-dimensional crystals database, as copied in the data set Massive Atomic Diversity"}, "ground_state": {"method": "r²SCAN", "program": "our DFT code", "energy_above_hull_meV_per_atom": 0, "magnetic_order": "none"}, "run_times": {"this_property": ["Our DFT code, r²SCAN single point with Bader charges (4 atoms, 486 k-points): 4 s on 4 vCPUs (AMD EPYC)."]}}